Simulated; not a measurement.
{"material": "Sn(100) on Mg₂SiO₄(100) (olivine structure)", "family": "metal films on oxides and halides", "design": {"metal": "Sn(100)", "substrate": "Mg2SiO4(100)"}, "interface": "Sn(100) on Mg₂SiO₄(100) (olivine structure)", "metal_structure": "β-tin", "model": "A clean film on a clean face, at 0 K. It is strained to a common cell with at least six of its atoms to a layer, and never to a smaller one or a multiple of that, even where the two lattices match, so it usually meets the face at many different sites. The work of adhesion is the work to part them, or twice the metal's surface energy if that is less. The contact angle follows from it by the Young–Dupré equation.", "method": "r²SCAN+rVV10 with PAW at 450 eV, in the DFT code. The learned potential PET-MAD searched for the face's reconstruction and the film's placing, and DFT relaxed the lowest that it found, with the ceramic's lower half held and the film's outer layers rigid. There is no dipole correction. Each material's crystal and surface energy, and an insulator's band edges, were calculated once beforehand, and aren't among this design's timed runs.", "check_against_measurements": {"summary": "The work of adhesion was compared with published wetting, mostly read at second hand (Harding 1970, Ogino 1973, Li 1992, Gladkikh 2015, and others). Nearly all is of liquid drops, whose works were divided by 0.78, the median ratio of the liquids' measured tensions to the calculated surface energies. On 46 pairs, changes were 0.73 J/m² off, against 0.84 for predicting none, but changes of substrate alone were no better than predicting none, and Fe, Co and Ni on silica came out about 1 J/m² too low. So the least change is supported only for a change of metal. A single contact angle, fitted to all pairs, does better, at 0.60. Pairs that reacted in the laboratory were left out, though some are allowed here, such as Ti on MgO. The angle was not scored, and the height and the barrier are unchecked. Three pairs that were found later, on Y₂O₃ and BaTiO₃, were missed by 0.4 to 0.6 J/m², and leave those figures nearly as they are. Only 16 of the listed crystals were compared, so the rest are unchecked, as are films of Sb, Bi and compounds.", "properties": {"work of adhesion": {"bar": "missed, with an error in a change of 0.73 J/m² where at most 0.45 was allowed, and 73% of signs right where 80% were needed", "least_change_taken_as_resolved": "0.8 J/m²"}}, "failed": {"a work of adhesion's change between two substrates": "an error in a change of 0.68 J/m², against a bar of 0.45 and 0.60 for predicting no change"}}, "work_of_adhesion_J_per_m2": 0.56, "work_to_part_J_per_m2": 0.56, "work_to_part_before_sides_relax_J_per_m2": 0.77, "work_to_part_by_PET_MAD_J_per_m2": 0.28, "given_back_as_sides_relax_J_per_m2": {"film": 0.09, "ceramic": 0.12}, "contact_angle_degrees": 93, "metal_surface_energy_J_per_m2": 0.59, "ceramic_surface_energy_mean_of_both_faces_J_per_m2": 1.37, "first_layer_above_highest_ceramic_atom_angstrom": 2.58, "first_layer_to_nearest_ceramic_atom": {"Sn–Mg": {"least_angstrom": 3.02, "mean_angstrom": 3.34, "film_atoms": 6, "film_atoms_near_the_least": 4, "near_means_within_angstrom": 0.35}, "Sn–O": {"least_angstrom": 2.33, "mean_angstrom": 3.33, "film_atoms": 6, "film_atoms_near_the_least": 1, "near_means_within_angstrom": 0.35}, "Sn–Si": {"least_angstrom": 3.39, "mean_angstrom": 4.19, "film_atoms": 6, "film_atoms_near_the_least": 1, "near_means_within_angstrom": 0.35}}, "in_the_top_angstrom_of_a_cell_of_the_bare_face": "1 Mg, 2 O and 1 Si", "area_angstrom2": 56.5, "film_principal_strains": [0.0151, 0.0023], "angle_as_laid_between_film_shortest_in_plane_bond_and_face_shortest_repeat_degrees": 75.1, "k_mesh": [4, 3, 1], "electron_barrier_with_HSE06_edges_eV": 3.55, "ceramic_HSE06_gap_on_its_mesh_eV": 6.75, "barrier_range_over_the_middle_atoms_eV": 0.43, "barrier_definition": "The bulk's HSE06 conduction edge, lined up on the electrostatic potential at the slab's middle atoms, less the slab's r²SCAN+rVV10 Fermi level. The range is the span of those atoms' line-ups. That span is between single sites of a thin, relaxed slab, and isn't the mean's error. In 173 test designs the innermost atoms alone moved the mean by at most about 0.25 eV.", "bulk_HSE06_and_r2SCAN_edges_seconds_on_16_CPUs": 66, "crystals": ["Mg₂SiO₄ is indexed in Pnma, with a = 10.146 Å, b = 5.956 Å, c = 4.743 Å, as DFT relaxed it. It started from the Crystallography Open Database's entry 9014297, which PET-MAD relaxed first."], "structure_relaxed_by_PET_MAD": {"cell_angstrom": [[-5.956, 0.0, 0.0], [0.0, -9.486, 0.0], [0.0, 0.0, 31.365]], "elements": ["Mg", "Mg", "O", "O", "O", "O", "Si", "Si", "O", "O", "O", "O", "Mg", "Mg", "Mg", "Mg", "O", "O", "O", "O", "Si", "Si", "O", "O", "O", "O", "Mg", "Mg", "Mg", "Mg", "O", "O", "O", "O", "Si", "Si", "O", "O", "O", "O", "Mg", "Mg", "Mg", "Mg", "O", "O", "O", "O", "Si", "Si", "O", "O", "O", "O", "Mg", "Mg", "Sn", "Sn", "Sn", "Sn", "Sn", "Sn", "Sn", "Sn", "Sn", "Sn", "Sn", "Sn", "Sn", "Sn", "Sn", "Sn", "Sn", "Sn", "Sn", "Sn", "Sn", "Sn", "Sn", "Sn"], "positions_angstrom": [[-1.492, -2.17, 5.5], [-1.492, -6.914, 5.5], [-3.137, -1.334, 5.678], [-3.137, -6.077, 5.678], [-5.801, -1.334, 5.678], [-5.801, -6.078, 5.678], [-4.469, -1.987, 6.356], [-4.469, -6.73, 6.356], [-4.469, -3.578, 6.511], [-4.469, -8.321, 6.511], [-1.491, -3.488, 6.859], [-1.491, -8.232, 6.859], [-5.908, -4.72, 7.341], [-5.908, -9.463, 7.341], [-3.03, -4.72, 7.342], [-3.03, -9.463, 7.342], [-4.469, -1.28, 7.875], [-4.469, -6.024, 7.875], [-1.491, -1.132, 8.245], [-1.491, -5.875, 8.245], [-1.49, -2.739, 8.363], [-1.49, -7.482, 8.363], [-2.788, -3.445, 9.05], [-2.788, -8.188, 9.05], [-0.193, -3.444, 9.05], [-0.193, -8.188, 9.05], [-4.467, -2.413, 9.618], [-4.467, -7.156, 9.618], [-1.488, -0.041, 10.209], [-1.486, -4.788, 10.22], [-3.166, -1.084, 10.766], [-3.173, -5.802, 10.767], [-5.754, -1.075, 10.754], [-5.763, -5.815, 10.745], [-4.458, -0.363, 11.456], [-4.478, -5.105, 11.457], [-4.476, -3.494, 11.549], [-4.465, -8.24, 11.511], [-1.433, -3.669, 11.982], [-1.484, -8.415, 11.904], [-0.037, -2.326, 12.441], [-0.04, -7.122, 12.469], [-2.95, -2.368, 12.497], [-2.954, -7.122, 12.466], [-4.472, -1.103, 12.959], [-4.495, -5.852, 12.95], [-1.482, -1.236, 13.302], [-1.502, -5.988, 13.288], [-1.532, -4.41, 13.47], [-1.491, -9.121, 13.426], [-2.879, -3.747, 14.088], [-2.838, -8.471, 14.058], [-0.234, -3.805, 14.331], [-0.153, -8.472, 14.087], [-4.461, -4.732, 14.517], [-4.469, -9.34, 14.451], [-3.7, -3.254, 17.315], [-3.778, -6.43, 16.958], [-3.764, -9.481, 17.356], [-0.722, -3.276, 16.581], [-0.809, -6.311, 17.375], [-0.804, -9.774, 17.267], [-0.792, -1.597, 19.961], [-0.799, -4.63, 19.975], [-0.799, -7.892, 20.032], [-3.777, -2.011, 20.057], [-3.782, -5.243, 19.802], [-3.779, -8.314, 20.057], [-3.776, -3.089, 22.932], [-3.776, -6.251, 22.932], [-3.776, -9.413, 22.932], [-0.798, -3.879, 22.932], [-0.798, -7.041, 22.932], [-0.798, -10.203, 22.932], [-0.798, -1.508, 25.865], [-0.798, -4.67, 25.865], [-0.798, -7.832, 25.865], [-3.776, -2.298, 25.865], [-3.776, -5.46, 25.865], [-3.776, -8.622, 25.865]]}, "structure_relaxed_by_DFT": {"cell_angstrom": [[-5.956, 0.0, 0.0], [0.0, -9.486, 0.0], [0.0, 0.0, 31.365]], "elements": ["Mg", "Mg", "O", "O", "O", "O", "Si", "Si", "O", "O", "O", "O", "Mg", "Mg", "Mg", "Mg", "O", "O", "O", "O", "Si", "Si", "O", "O", "O", "O", "Mg", "Mg", "Mg", "Mg", "O", "O", "O", "O", "Si", "Si", "O", "O", "O", "O", "Mg", "Mg", "Mg", "Mg", "O", "O", "O", "O", "Si", "Si", "O", "O", "O", "O", "Mg", "Mg", "Sn", "Sn", "Sn", "Sn", "Sn", "Sn", "Sn", "Sn", "Sn", "Sn", "Sn", "Sn", "Sn", "Sn", "Sn", "Sn", "Sn", "Sn", "Sn", "Sn", "Sn", "Sn", "Sn", "Sn"], "positions_angstrom": [[-1.492, -2.17, 5.5], [-1.492, -6.914, 5.5], [-3.137, -1.334, 5.678], [-3.137, -6.077, 5.678], [-5.801, -1.334, 5.678], [-5.801, -6.078, 5.678], [-4.469, -1.987, 6.356], [-4.469, -6.73, 6.356], [-4.469, -3.578, 6.511], [-4.469, -8.321, 6.511], [-1.491, -3.488, 6.859], [-1.491, -8.232, 6.859], [-5.908, -4.72, 7.341], [-5.908, -9.463, 7.341], [-3.03, -4.72, 7.342], [-3.03, -9.463, 7.342], [-4.469, -1.28, 7.875], [-4.469, -6.024, 7.875], [-1.491, -1.132, 8.245], [-1.491, -5.875, 8.245], [-1.49, -2.739, 8.363], [-1.49, -7.482, 8.363], [-2.788, -3.445, 9.05], [-2.788, -8.188, 9.05], [-0.193, -3.444, 9.05], [-0.193, -8.188, 9.05], [-4.467, -2.413, 9.618], [-4.467, -7.156, 9.618], [-1.495, -0.039, 10.192], [-1.494, -4.789, 10.194], [-3.171, -1.084, 10.773], [-3.179, -5.803, 10.773], [-5.766, -1.073, 10.754], [-5.778, -5.817, 10.752], [-4.469, -0.366, 11.456], [-4.488, -5.111, 11.457], [-4.49, -3.5, 11.56], [-4.478, -8.244, 11.524], [-1.452, -3.668, 11.97], [-1.503, -8.424, 11.915], [-0.054, -2.327, 12.422], [-0.058, -7.124, 12.45], [-2.96, -2.362, 12.48], [-2.97, -7.127, 12.459], [-4.488, -1.11, 12.962], [-4.51, -5.857, 12.952], [-1.493, -1.244, 13.32], [-1.518, -5.993, 13.292], [-1.552, -4.413, 13.445], [-1.509, -9.126, 13.434], [-2.893, -3.746, 14.081], [-2.859, -8.481, 14.074], [-0.252, -3.806, 14.307], [-0.174, -8.471, 14.102], [-4.478, -4.731, 14.495], [-4.495, -9.35, 14.44], [-3.691, -3.243, 17.17], [-3.722, -6.425, 16.896], [-3.686, -9.472, 17.342], [-0.734, -3.225, 16.51], [-0.778, -6.329, 17.318], [-0.746, -9.717, 17.191], [-0.759, -1.716, 19.818], [-0.779, -4.736, 19.878], [-0.769, -8.085, 19.889], [-3.74, -1.935, 19.914], [-3.756, -5.206, 19.644], [-3.746, -8.246, 20.016], [-3.772, -3.093, 22.785], [-3.772, -6.255, 22.785], [-3.772, -9.417, 22.785], [-0.795, -3.883, 22.785], [-0.795, -7.045, 22.785], [-0.795, -10.207, 22.785], [-0.795, -1.512, 25.719], [-0.795, -4.674, 25.719], [-0.795, -7.836, 25.719], [-3.773, -2.302, 25.719], [-3.773, -5.464, 25.719], [-3.773, -8.626, 25.719]]}, "run_times": ["search of a film's placings with PET-MAD (80 atoms): 109 s on 16 vCPUs (Intel Xeon).", "r²SCAN+rVV10 relaxation of a slab, 5 runs (24 to 80 atoms): 36 to 221 s each on 16 vCPUs (AMD EPYC, Intel Xeon).", "r²SCAN+rVV10 levels of a slab (80 atoms): 50 s on 16 vCPUs (AMD EPYC)."]}